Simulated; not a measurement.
{"formula": "C5H13Cl3N2Zn", "space_group": "P2_1", "property": "band gap", "method": {"name": "HSE06, without phonons or spin–orbit coupling, but for the values that name the coupling", "program": "dft", "known_error": "In our tests on crystals of molecules or rare-gas atoms, HSE06's gap was 2 to 4.6 eV narrower than our G₀W₀'s and 3.8 narrower than one measured band gap, though 0.3 above one edge of absorption."}, "notes": ["Coordinates of k are in the reciprocal axes of the conventional cell."], "values": {"band_gap_eV": 6.71, "gap_type": "indirect", "valence_top_at": "zone-boundary point k = (0.5, 0, 0)", "conduction_bottom_at": "Γ", "least_direct_gap_eV": 6.76, "least_direct_gap_at": "Γ", "band_gap_with_spin_orbit_eV": 6.7}, "structure": {"cell": {"a": 6.861, "b": 7.991, "c": 9.605, "beta": 105.01}, "sites": [["N", "2a", 0.1207, 0, 0.2343], ["N", "2a", 0.3206, 0.3175, 0.3025], ["H", "2a", 0.0366, 0.5711, 0.6137], ["H", "2a", 0.0062, 0.3313, 0.2539], ["H", "2a", 0.0065, 0.0375, 0.1483], ["H", "2a", 0.1309, 0.3504, 0.4405], ["H", "2a", 0.227, 0.0529, 0.4547], ["H", "2a", 0.214, 0.265, 0.0842], ["H", "2a", 0.3138, 0.967, 0.0989], ["H", "2a", 0.3273, 0.4431, 0.2808], ["H", "2a", 0.3367, 0.7079, 0.7765], ["H", "2a", 0.4421, 0.2895, 0.3887], ["H", "2a", 0.4368, 0.9875, 0.2835], ["H", "2a", 0.4588, 0.7066, 0.9634], ["H", "2a", 0.4396, 0.8956, 0.8649], ["Zn", "2a", 0.065, 0.7526, 0.2597], ["C", "2a", 0.1078, 0.0964, 0.3628], ["C", "2a", 0.1277, 0.2825, 0.3417], ["C", "2a", 0.3125, 0.0354, 0.197], ["C", "2a", 0.3391, 0.2209, 0.1717], ["C", "2a", 0.4614, 0.7604, 0.8598], ["Cl", "2a", 0.1532, 0.6129, 0.081], ["Cl", "2a", 0.2541, 0.2257, 0.7356], ["Cl", "2a", 0.2978, 0.6763, 0.4658]], "relaxed_in": "r²SCAN+rVV10", "starting_structure": "a measured one from the Crystallography Open Database"}, "ground_state": {"method": "r²SCAN+rVV10", "program": "dft", "energy_above_hull_meV_per_atom": 85, "band_gap_eV": 5.68, "magnetic_order": "none"}, "notes_on_the_results": {"notes": ["The gap with spin–orbit coupling is HSE06's, less the 0.01 eV that the coupling takes from the gap in r²SCAN on this structure.", "The remaining notes are on the crystal's structure and ground state.", "Its volume ends 5% smaller than in the measured structure from which it began. The calculation leaves out thermal and zero-point expansion."]}, "run_times": {"this_property": ["HSE06 single point with band energies (48 atoms, 12 k-points, bands at 6 k-points): 43 s on 16 vCPUs (Intel Xeon).", "r²SCAN single point, 2 runs (48 atoms): 13 s (24 k-points) and 36 s (72 k-points) on 16 vCPUs (Intel Xeon).", "r²SCAN single point with band energies, 2 runs (48 atoms, 24 k-points): 28 s (bands at 20 k-points) and 48 s (bands at 71 k-points) on 16 vCPUs (Intel Xeon).", "r²SCAN+SOC single point with band energies (48 atoms, 24 k-points, with a search for the band edges over many further k-points): 3.0 min on 16 vCPUs (Intel Xeon).", "Together these used 93 vCPU-minutes.", "Of these, the runs added for a study of the band edges with spin–orbit coupling (methods run: r²SCAN, r²SCAN+SOC) used 81 vCPU-minutes.", "A calculation may also rest on runs that weren't added for it."]}}